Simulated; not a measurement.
{"film": "amorphous InGaZnO₄ (cooled at 270 K/ps)", "defect": "an oxygen vacancy", "series": "Oxygen vacancies in amorphous InGaZnO₄ (cooled at 270 K/ps), from site to site", "method": "Plane-wave PAW DFT in our DFT code, at the one k-point (¼, ¼, ¼) and at the film's own fixed lattice. r²SCAN found the structures, with the middle of a smooth cutoff at 330 eV in the searches and then at 540 eV. HSE06, DD-PBE0 and HISS are single points at those structures, at 510 eV. DD-PBE0 has 1/ε∞ = 0.279 of exact exchange, by the film's calculated ε∞, and HISS is a double range-separated hybrid. An even number of electrons was relaxed without spin, and then tested for a lower magnetic state in r²SCAN, but in the hybrids only at saddles with a narrow gap. \"HSE06, relaxed\" is no single point, but has each structure converged again in HSE06. At each charge DFT relaxed starting structures about the site, and for a full shell that stayed there a learned potential proposed more. The lowest form at the site was taken, which needn't be the lowest in the cell. Where hops were searched, it then settled, step by step, into any lower minimum that it reaches with its electrons kept, either over less than 0.2 eV or, if that minimum is no hop away, by a way no higher than its lowest hop. Values are for the settled form unless they say otherwise. A vacancy lies at that O site of the perfect film which is left over when all O are matched to those by the least movement, so it can move while trapped electrons stay on some of the same metals. An ionised one often settles at another site, and its main level then includes that move. Annealing, which wasn't done, would let an ionised one find lower sites and the glass close up further about it, and so raise its levels. A formation energy has the Fermi level at the conduction edge, counts O from ½O₂ and H from ½H₂ at rest, and has Kumagai and Oba's correction for a charge's images. A level (q/q′) is the Fermi level at which those charges tie. Levels are counted from the same method's conduction edge in the perfect cell, with its atoms at rest, so a negative one is in the gap and a positive one in the band. That edge is at Γ, from a 2×2×2 mesh. Electrons that spread over more than a quarter of the atoms are the band's, and give no value. Atoms' shares and charges, lengths and harmonic wavenumbers are r²SCAN's. A free energy adds the ideal gas and three modes for each atom that comes or goes, and no other change in the film's vibrations or edges. To see whether the glass itself had relaxed, each full shell's form was undone, with any missing O put back in the best of up to 25 holes. A form one hop away wasn't, and may include such a gain. It's the end of one of the lowest few hops, and others may end lower. In, Ga and Zn count as bonded to O within 2.65, 2.35 and 2.5 Å, and to H within 2.45, 2.2 and 2.25. A bond to O is broken or made if it passes that by 0.15 Å on both sides. Coordinates are in Å from the O, the vacant site, the H or the middle of two H.", "film's_making": "The film is modelled by 8 cubic, periodic and stoichiometric cells of 168 atoms, with no surface and no hydrogen of their own. A learned potential cooled each from a melt, at 270 K/ps from 1,900 to 700 K, at no pressure. r²SCAN relaxed the cells to zero pressure, though a cube keeps a shear stress of about 1 GPa, and aged them: it put a vacancy (neutral, and +2) or a proton at each O, or a hydride beside each metal atom, relaxed, undid that and relaxed again, and kept any form that was over 0.04 eV lower with no O–O or metal–metal bond. A wider search can still find lower ones. A sputtered or ALD film isn't made so, and its structure may differ.", "known_errors": "At 34 sites r²SCAN's search was repeated with twice the effort and another seed. Of their 60 forms, 49 kept their energy within 0.05 eV. Seven came out lower, by up to 0.4 eV (about 30% of r²SCAN's gap), and four higher, by up to 0.75. Forms in five compositions were relaxed again in cells eight times as large, in r²SCAN at the lower cutoff and with no new search. Some bare vacancies then gave their electrons to the band, and fell by 0.4 to 1.5 eV (30% of r²SCAN's gap or more), so the small cell can hold forms that a film wouldn't. They were all three neutral ones whose filled level lay within 0.3 eV of the conduction edge, three of 13 from there to 0.7, and seven of nine at +1 within 0.6, but none of 13 deeper forms. With electrons kept at the defect, 39 levels moved by 0.05 eV (root mean square; 4% of that gap), and 81 formation energies by 0.06, but 20 others, in which more than five atoms move over 0.5 Å, by 0.18 (15%). At the same structures, 16 r²SCAN levels differed in VASP by 0.04 eV, and 40 formation energies by 0.07 (root mean squares; 3 and 5% of the gap). From each method's conduction edge, 29 levels lay on average 0.57 eV higher in r²SCAN than in the RPA with G₀W₀'s edge, and 0.40 higher in HSE06 (19 and 14% of G₀W₀'s gap). DD-PBE0's and HISS's differed from the RPA's by 2 and 5% of it (root mean squares), though their gaps are 17% wider. Where the ionised vacancy barely stays at its site, how far it settles depends on the search. ", "lab_check": "We found no measured thermodynamic level or formation energy of this defect in an amorphous film, so those and their trends with composition are unchecked. In crystalline ZnO, each method makes the vacancy deep, with no stable +1 charge, as is observed. Its filled level's depth there was 32% (1.0 eV) less than its absorption peak's energy in HSE06, which misses our bar of 0.8 eV, and 9 to 11% less in DD-PBE0 and HISS. With no bar set, 53 neutral vacancies' filled levels in amorphous InGaZnO₄ were compared with the mean optical depths of states in two sorts of transistor, which were put down to vacancies only by comparison with DFT. On average HSE06's were 17 and 31% too shallow, DD-PBE0's 36 and 13% too deep, and HISS's within 15%. HSE06's gap of amorphous InGaZnO₄ is 21% under measured ones, and DD-PBE0's and HISS's are 8 to 9% over.", "cell": {"atoms": "In24 Ga24 Zn24 O96", "side_Å": 12.9, "film's_density_g/cm³": 5.75}, "site": "cell 7, site 73 (In2Ga2), an O that was chosen at random, apart from its cell's others", "that_O_in_the_perfect_film": {"its_metals_(and_how_many_O_each_has)": "Ga at 1.90 Å (5 O), Ga at 2.04 Å (5 O), In at 2.12 Å (6 O), In at 2.30 Å (6 O)", "Bader_charge_e": -1.31, "electron's_potential_energy_over_the_mean_at_O_eV": -0.1, "atoms_within_3.5_Å_xyz": "O 0.00 0.00 0.00; Ga 1.25 1.42 -0.17; Ga 0.52 -1.19 -1.57; In -0.93 -1.33 1.36; In -1.86 1.28 -0.40; O 1.28 0.57 -1.96; O -0.61 -2.46 -0.68; O -2.61 -0.67 0.24; O -0.09 2.67 -0.69; O 0.99 1.98 1.74; O -1.31 0.01 2.92; O 0.85 -2.48 1.85; O -2.09 0.61 -2.47; O 3.16 -0.70 0.98"}, "cell's_gap_eV": {"r²SCAN": 1.48, "HSE06": 2.6, "DD-PBE0": 3.58, "HISS": 3.5, "HSE06, relaxed": 2.66}, "calculated_static_permittivity_in_the_correction": 12.3, "charges": [{"charge": "+2", "starting_structures": "28, of which 3 went to another place or bonding", "has_settled_at_another_O_site": {"its_metals_(and_how_many_O_each_has)": "Ga at 1.83 Å (4 O), Zn at 1.97 Å (4 O), Zn at 2.02 Å (4 O)", "Bader_charge_e": -1.29, "electron's_potential_energy_over_the_mean_at_O_eV": 0.41}, "from_the_chosen_site_Å": 6.3, "film's_change": {"furthest_move": "O by 3.30 Å", "move_over_0.5_Å": "6 O, 1 Ga, 5 Zn and 1 In", "bonds_broken": "2 In–O, 3 Ga–O and 6 Zn–O", "bonds_made": "3 In–O, 6 Ga–O and 8 Zn–O"}, "atoms_within_3.5_Å_xyz": "O 0.46 -2.53 -0.90; O -2.23 0.64 -1.54; O -0.81 0.93 2.60; O 0.16 2.63 -1.21; Ga -2.67 -0.94 -0.67; O -2.34 -1.39 1.12; Zn 1.52 2.55 0.20; Zn 0.83 -2.71 1.05; Ga -1.65 2.39 -1.16; O 2.95 1.26 0.16; Zn -1.14 -0.97 2.85; O 2.60 -1.72 1.05; O 0.54 -1.85 2.78; O -0.01 -0.56 -3.38", "formation_energy_eV": {"r²SCAN": 2.05, "HSE06": 2.21, "DD-PBE0": 3.05, "HISS": 3.21, "HSE06, relaxed": 2.24}, "of_which_the_images'_correction_in_r²SCAN_eV": 0.39, "formation_energy_at_the_chosen_site,_before_it_settles_eV": {"r²SCAN": 2.62, "HSE06": 2.71, "DD-PBE0": 3.52, "HISS": 3.51, "HSE06, relaxed": 2.75}}, {"charge": "+1", "starting_structures": "3, of which 3 gave electrons to the conduction band", "no_form": "r²SCAN found none here, and the hybrids weren't tried."}, {"charge": "0", "starting_structures": "31, of which 18 gave electrons to the conduction band", "trapped_electrons": {"of_the_highest_filled_level": "In with 3 O has 28% (and gains 0.79 e), In with 5 O has 11% (and gains 0.29 e)", "closest_of_those_metals": "In–In at 3.08 Å, against 3.53 in the perfect film"}, "has_settled_at_another_O_site": {"its_metals_(and_how_many_O_each_has)": "Ga at 2.00 Å (5 O), In at 2.04 Å (4 O), In at 2.15 Å (6 O)", "Bader_charge_e": -1.29, "electron's_potential_energy_over_the_mean_at_O_eV": 0.39}, "from_the_chosen_site_Å": 2.82, "film's_change": {"furthest_move": "O by 2.79 Å", "move_over_0.5_Å": "1 O", "bonds_broken": "2 In–O", "bonds_made": "2 In–O and 1 Ga–O"}, "atoms_within_3.5_Å_xyz": "In -0.51 -0.76 1.48; In -1.19 1.66 -0.29; Ga 0.30 -0.62 -2.25; O 1.94 -0.05 -1.71; O -1.03 0.67 -2.34; O -0.87 -1.99 -1.75; O 0.76 2.69 -1.10; O 2.61 -0.71 1.39; Ga 2.86 -1.01 -0.39; O -2.25 -1.88 1.19; O -3.07 0.66 -0.51; O -0.46 2.90 1.23; Ga 1.41 2.97 0.74; O -0.94 0.25 3.30", "trapped_electrons'_Kohn–Sham_level_eV": {"r²SCAN": -0.62, "HSE06": -1.17, "DD-PBE0": -2.02, "HISS": -1.64}, "formation_energy_eV": {"r²SCAN": 3.18, "HSE06": 2.97, "DD-PBE0": 3.03, "HISS": 3.34}, "formation_energy_at_the_chosen_site,_before_it_settles_eV": {"r²SCAN": 4.02, "HSE06": 3.85, "DD-PBE0": 3.96, "HISS": 4.37, "HSE06, relaxed": 3.79}}], "level_(+2/0)_from_the_conduction_edge_eV": {"r²SCAN": 0.57, "HSE06": 0.38, "DD-PBE0": -0.01, "HISS": 0.07}, "stable_charge_at_the_conduction_edge,_before_any_hop": {"r²SCAN": "+2", "HSE06": "+2", "DD-PBE0": "0", "HISS": "+2"}, "those_methods_agree_on_it": false, "levels_with_every_charge_at_the_chosen_site_eV": {"(+2/0)": {"r²SCAN": 0.7, "HSE06": 0.57, "DD-PBE0": 0.22, "HISS": 0.43, "HSE06, relaxed": 0.52}}, "notes": ["At charge +2, it settled further once its search was pooled with another in this cell.", "At charge +2, the film doesn't go back once the defect is undone, but in r²SCAN stays 0.14 eV over where it began.", "At charge 0, relaxing in HSE06 led to another structure, with a move of 0.6 Å, so that has no value."], "note_on_the_runs": "A run of rough relaxations has up to four, with the time of all and the steps of the longest.", "run_times": ["rough r²SCAN relaxations of a search, in our DFT code, 36 runs (167 to 168 atoms): 41 to 660 s each on 8 vCPUs (AMD EPYC).", "relaxations with a learned potential, and not DFT, 2 runs (167 atoms): 6 to 8 s each on one shared H100.", "rough r²SCAN relaxations of a search, in our DFT code, 8 runs (167 to 168 atoms): 235 to 1,728 s each on 4 vCPUs (AMD EPYC, AMD EPYC 9755, Intel Xeon).", "r²SCAN relaxation and single point, in our DFT code, 5 runs (167 to 168 atoms): 165 to 254 s each on 8 vCPUs (AMD EPYC, AMD EPYC 9755).", "single points in HSE06, DD-PBE0, HISS, with the search for lower states, in our DFT code (167 atoms): 38 s on one H100.", "HSE06 relaxation and single point, in our DFT code, 2 runs (167 atoms): 22 to 29 s each on one H100.", "single points in HSE06, DD-PBE0, HISS, with the search for lower states, in our DFT code, 4 runs (167 to 168 atoms): 37 to 62 s each on one H200.", "HSE06 relaxation and single point, in our DFT code, 3 runs (167 to 168 atoms): 20 to 34 s each on one H200.", "the molecule O₂ in each method, in our DFT code (2 atoms): 69 s on one H200.", "r²SCAN force constants by finite differences, in our DFT code (168 atoms): 232 s on 8 vCPUs (AMD EPYC).", "r²SCAN relaxation and single point, in our DFT code (168 atoms): 13 s on one H200.", "single points in r²SCAN, HSE06, DD-PBE0, HISS, with the search for lower states, in our DFT code (168 atoms): 123 s on one H200.", "single points in HSE06, with the search for lower states, in our DFT code (168 atoms): 37 s on one H200."]}